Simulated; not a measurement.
{"formula": "BiCu3O2(SeO3)2Br", "space_group": "Pmmn", "property": "magnetic ground state among collinear orders", "method": {"name": "r²SCAN+U+rVV10 (U = 3 eV on Cu)", "program": "dft", "known_error": "It can choose the wrong order, or give one to a crystal that really has none, and on three antiferromagnets of divalent Cu in our tests, r²SCAN with a U made the strongest coupling 1.3 to 1.9 times the measured one. Its competing phases and elements may have used any of our builds. Put on one zero, their energies agreed within 0.13 meV per atom in nine of ten, but about one magnetic run in fifty ended in another state."}, "notes": ["The moments are spins alone, and a site's is that within a sphere whose radius is about 0.4 of its atom's shortest bond.", "A label such as Cu1 counts that element's sites, in the structure's order.", "The values with spin–orbit coupling rest on a further run, with no atom moved and the spins started along c. All the others leave it out.", "In our tests on ten oxides and oxychlorides of divalent Cu, the gap in r²SCAN with a U missed measured ones by 0.4 eV on average, and was from 1.0 too narrow to 0.4 too wide.", "Where Cu is beyond divalent, the gap and the moments can be false: r²SCAN with a U gave both to LaCuO₃, whose films are paramagnetic metals (Wang et al., arXiv:2504.07369, 2025)."], "caution": "Some of these results are doubtful; see the notes after them.", "values": {"magnetic_order": "ferromagnetic", "kind_of_order_is_decided_in_this_method": false, "net_moment_μB_per_formula_unit": 3.0, "magnetisation_T": 0.16, "site_moments_μB": {"Cu1": 0.7, "Cu2": 0.7, "O1": 0.22, "O2": 0.05, "O3": 0.05}, "with_spin_orbit": {"sizes_of_spin_moments_μB": {"Cu": 0.7, "O": {"from": 0.05, "to": 0.21}}, "net_spin_moment_μB_per_formula_unit": 2.99}, "without_it_on_the_same_k_points": {"sizes_of_spin_moments_μB": {"Cu": 0.7, "O": {"from": 0.05, "to": 0.22}}, "net_spin_moment_μB_per_formula_unit": 3.0}, "list_of_orders": [{"order": "parallel spins", "energy_meV_per_magnetic_atom": 0}, {"order": "spins opposed in none of the Cu2–Cu2 pairs at 3.16 Å, none of the Cu1–Cu2 pairs at 3.25 Å, none of the bridged Cu2–Cu2 pairs at 5.77 Å, none of the Cu1–Cu1 pairs at 6.33 Å, all of the Cu1–Cu2 pairs at 6.42 Å and all of the Cu1–Cu1 pairs at 7.16 Å", "energy_meV_per_magnetic_atom": 0.0}, {"order": "spins opposed in none of the Cu2–Cu2 pairs at 3.16 Å, half of the Cu1–Cu2 pairs at 3.25 Å, all of the bridged Cu2–Cu2 pairs at 5.77 Å, none of the Cu1–Cu1 pairs at 6.33 Å, half of the Cu1–Cu2 pairs at 6.42 Å and none of the Cu1–Cu1 pairs at 7.16 Å", "energy_meV_per_magnetic_atom": 2.6}, {"order": "spins opposed in half of the Cu2–Cu2 pairs at 3.16 Å, 1/4 of the Cu1–Cu2 pairs at 3.25 Å, half of the bridged Cu2–Cu2 pairs at 5.77 Å, all of the Cu1–Cu1 pairs at 6.33 Å, 1/4 of the Cu1–Cu2 pairs at 6.42 Å and half of the Cu1–Cu1 pairs at 7.16 Å", "energy_meV_per_magnetic_atom": 4.2}]}, "structure": {"origin_choice": 2, "cell": {"a": 6.326, "b": 9.66, "c": 7.231}, "sites": [["Bi", "2a", 0.25, 0.25, 0.2455], ["Cu", "2a", 0.25, 0.25, 0.793], ["Cu", "4c", 0, 0, 0], ["Se", "4e", 0.25, 0.5562, 0.6068], ["Br", "2b", 0.25, 0.75, 0.1522], ["O", "4e", 0.25, 0.1135, 0.9909], ["O", "4e", 0.25, 0.1178, 0.5872], ["O", "8g", 0.0398, 0.5829, 0.7522]], "relaxed_in": "r²SCAN+U+rVV10 (U = 3 eV on Cu)", "starting_structure": "a measured one from the Crystallography Open Database"}, "ground_state": {"method": "r²SCAN+U+rVV10", "program": "dft", "energy_above_hull_meV_per_atom": 0}, "notes_on_the_results": {"notes": ["By their coarse meshes of k-points, the list's energies can be several meV off.", "The magnetic order is undecided, since the lowest states are too close to rank with confidence. One of them has opposed spins and no net moment, and the values are for another. The pairs that Br bridges at over 140° are Cu–Br–Cu at 6.33 Å (166°).", "This is the lowest state found from 19 collinear starts. The list's distances and energies, per Cu, are from rougher runs with fewer k-points, on the structure relaxed from parallel spins. With the full k-points, and relaxed only where that promised a gain, the best other state lies within 0.1 meV per Cu of it. The gap depends on the order: in r²SCAN+U+rVV10 and on the same k-points, another state, with opposed spins and no net moment, has a gap that is 0.08 eV wider. In the rougher runs, an opposed order at +2.6 meV per Cu has a gap in r²SCAN+U+rVV10 that is 0.19 eV wider than parallel spins'. The list leaves out further states, from +2.6 up.", "The electrons with a U may settle in several states, and this is the lowest that a search found in this cell."]}}